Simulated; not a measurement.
{"formula": "Co(PF6)2", "space_group": "P-1", "property": "altermagnetism and spin splitting", "method": {"name": "r²SCAN+U+rVV10 (U = 2.3 eV on Co)", "program": "dft", "known_error": "Its classing of a given order agreed with a second analysis for all 137 antiferromagnets in our tests, so it is as sure as the calculated order and structure."}, "notes": ["These values belong to the calculated collinear order, which may well not be the real one, and another order would have others.", "The remaining notes are on the crystal's structure and ground state.", "In our tests on five chlorides and bromides, the gap in r²SCAN with a U was up to 1.5 eV too narrow. We have tested no fluoride, whose gap may be several eV too narrow.", "r²SCAN+U+rVV10 can choose the wrong magnetic order, or give one to a crystal that really has none."], "caution": "The crystal's structure or ground state is in some doubt; see the notes after the results.", "structure": {"cell": {"a": 4.726, "b": 5.056, "c": 8.152, "alpha": 74.55, "beta": 90.04, "gamma": 62.06}, "sites": [["Co", "1a", 0, 0, 0], ["P", "2i", 0.2572, 0.5054, 0.7397], ["F", "2i", 0.0053, 0.2832, 0.421], ["F", "2i", 0.0101, 0.7138, 0.8609], ["F", "2i", 0.083, 0.2781, 0.7941], ["F", "2i", 0.4234, 0.7155, 0.7155], ["F", "2i", 0.491, 0.7263, 0.0701], ["F", "2i", 0.501, 0.7253, 0.3517]], "relaxed_in": "r²SCAN+U+rVV10 (U = 2.3 eV on Co)", "starting_structure": "a guess, made by putting other elements into a known structure and scaling its cell"}, "values": {"is_altermagnet": false, "largest_spin_moment_within_a_sphere_μB": 2.67}, "ground_state": {"method": "r²SCAN+U+rVV10", "program": "dft", "energy_above_hull_meV_per_atom": 16, "magnetic_order": "antiferromagnetic", "kind_of_order_is_decided_in_this_method": false}, "notes_on_the_results": {"notes": ["In the calculated order, spins are parallel out to 4.73 Å, and opposed in all of the Co–Co pairs at 5.05 Å. The real crystal's pattern can be another.", "It isn't an altermagnet, since a translation takes one spin's atoms to the other's, which makes the two spins' bands the same at every k-point. None of the orders that were searched is one.", "The remaining notes are on the crystal's structure and ground state.", "The magnetic order is undecided, since the lowest states are too close to rank with confidence."]}}